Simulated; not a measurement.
{"formula": "Hf2MnAl", "space_group": "P4/mmm", "property": "orbital make-up of the electronic states", "method": {"name": "r²SCAN, with Löwdin's projections of the states", "program": "our DFT code", "known_error": "In our tests on 61 crystals, our DFT code and VASP agreed within 0.05 eV on a centre and 1 point on a share nine times in ten, but another choice of orbitals often changes a share by 10 to 60% of itself, and typically moves a centre by 0.1 eV, or by 0.3 for an early metal's d and 0.7 for a metal's p."}, "notes": ["Our DFT code projects the states on free atoms' orbitals, made orthogonal by Löwdin's method, and our own script averages over energy, so counts and shares are approximate.", "A shell's centre is the mean energy of the middle 80% of its filled states, over all its element's atoms, and its marks are the means around their 10% and 90% points. Its count includes its share of the bonds, so a formally empty shell has one too.", "Energies are from the Fermi level, and states are counted down to −12 eV, or −17 for Hf 5d and Al 3p. A shell may have gaps between its marks, so its centre is a mean and needn't be a level. Weight in a distant band can pull a mark far out, and the centre too.", "Densities of states are of both spins, and are converged to about 5%, except beside narrow peaks and in dips. Those at the Fermi level are averaged over about 0.1 eV, so beside a steep edge they take in its tail.", "The rest of the states lies in shells that aren't named, such as most elements' outer s, or in no orbital, as between the atoms. Most metals' empty p shells aren't projected on, so their neighbours' counts and shares take in part of that weight.", "These states are calculated without spin–orbit coupling, which would split Hf 5d."], "structure": {"cell": {"a": 3.234, "c": 6.517}, "sites": [["Hf", "2g", 0, 0, 0.2298], ["Mn", "1c", 0.5, 0.5, 0], ["Al", "1d", 0.5, 0.5, 0.5]], "relaxed_in": "r²SCAN", "starting_structure": "a calculated one from the Alexandria database"}, "values": {"filled_shells": {"Hf 5d": {"electrons_per_atom": 3.2, "centre_eV": -2.53, "lower_mark_eV": -4.9, "upper_mark_eV": -1.0}, "Mn 3d": {"electrons_per_atom": 5.9, "centre_eV": -1.71, "lower_mark_eV": -3.0, "upper_mark_eV": -0.9}, "Al 3p": {"electrons_per_atom": 2.4, "centre_eV": -3.18, "lower_mark_eV": -6.6, "upper_mark_eV": -1.1}}, "states_at_the_fermi_level_per_eV_per_atom": 0.22, "mean_states_per_eV_per_atom_in_ranges_from_the_fermi_level": {"−1.5 to 0 eV": 0.75, "−0.3 to 0 eV": 0.17, "0 to 0.3 eV": 0.29, "0 to 1.5 eV": 1.02}, "shares_at_the_fermi_level_percent": {"Hf 5d": 69, "Mn 3d": 16, "Al 3p": 5, "the rest": 11}, "states_at_the_fermi_level_per_eV_per_atom_of_its_element": {"Hf 5d": 0.3, "Mn 3d": 0.14, "Al 3p": 0.042}}, "ground_state": {"method": "r²SCAN", "program": "our DFT code", "energy_above_hull_meV_per_atom": 90, "magnetic_order": "none"}, "notes_on_the_results": {"notes": ["Within 1.5 eV of the Fermi level the density of states, per eV and atom and averaged over about 0.1 eV, is highest (2.13) at the lower end of that range. Within 1.5 eV of the Fermi level it is lowest (0.16) at −0.20 eV."]}, "run_times": {"this_property": ["Our DFT code, r²SCAN single point with density of states (4 atoms, 726 k-points, 4,000-point k-mesh for the density of states): 23 s on 4 vCPUs (AMD EPYC)."]}}